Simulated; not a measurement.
{"formula": "CsTlV2O6", "space_group": "C2/c", "property": "band gap", "method": {"name": "HSE06, without phonons or spin–orbit coupling, but for the values that name the coupling", "program": "dft", "known_error": "In our tests on 25 oxides of early transition metals to which it gave 2 to 4 eV, HSE06 missed the measured gap, mostly an edge of absorption, by 0.4 eV on average, and was usually too wide."}, "notes": ["HSE06's band edges were sought on its k-mesh, at points where the ground state's bands lie at or near their edges, and where its own levels pointed to a narrower gap. So a place that symmetry doesn't fix is usually taken from those bands, and is only rough.", "The change that spin–orbit coupling makes to the gap is from HSE06 made self-consistent with it.", "Coordinates of k are in the reciprocal axes of the conventional cell."], "structure": {"cell": {"a": 11.178, "b": 11.945, "c": 5.754, "beta": 94.73}, "sites": [["Cs", "4e", 0, 0.1883, 0.25], ["Tl", "4e", 0, 0.6023, 0.25], ["V", "8f", 0.217, 0.0769, 0.7759], ["O", "8f", 0.1351, 0.4133, 0.2006], ["O", "8f", 0.1557, 0.2009, 0.7524], ["O", "8f", 0.1659, 0.0055, 0.0249]], "relaxed_in": "r²SCAN", "starting_structure": "a calculated one from the Alexandria database"}, "values": {"band_gap_eV": 3.92, "gap_type": "indirect", "valence_top_at": "near k = (0.13, 0, 0.46)", "conduction_bottom_at": "zone-boundary point k = (0, 1, 0)", "least_direct_gap_eV": 4.12, "least_direct_gap_at": "near k = (0.48, 0, 0.01)", "band_gap_with_spin_orbit_eV": 3.89, "least_direct_gap_with_spin_orbit_eV": 4.09}, "ground_state": {"method": "r²SCAN", "program": "dft", "energy_above_hull_meV_per_atom": 6, "band_gap_eV": 3.01, "band_gap_with_spin_orbit_eV": 2.98, "magnetic_order": "none"}, "run_times": {"this_property": ["HSE06 single point with band energies, 2 runs (20 atoms, bands at 2 k-points): 78 s (12 k-points) and 1.8 min (16 k-points) on 16 vCPUs (AMD EPYC).", "HSE06+SOC single point with band energies (20 atoms, 12 k-points, bands at 2 k-points): 3.7 min on 32 vCPUs (AMD EPYC).", "Together these used 2.8 vCPU-hours."]}}